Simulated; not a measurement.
{"formula": "RbScSiSe4", "space_group": "P2_1/m", "property": "orbital make-up of the electronic states", "method": {"name": "r²SCAN+rVV10, with Löwdin's projections of the states", "program": "our DFT code", "known_error": "In our tests on 61 crystals, our DFT code and VASP agreed within 0.05 eV on a centre and 1 point on a share nine times in ten, but another choice of orbitals often changes a share by 10 to 60% of itself, and typically moves a centre by 0.1 eV, or by 0.3 for an early metal's d and 0.7 for a metal's p."}, "notes": ["Our DFT code projects the states on free atoms' orbitals, made orthogonal by Löwdin's method, and our own script averages over energy, so counts and shares are approximate.", "A shell's centre is the mean energy of the middle 80% of its filled states, over all its element's atoms, and its marks are the means around their 10% and 90% points. Its count includes its share of the bonds, so a formally empty shell has one too.", "Energies are from the valence-band top, and states are counted down to −17 eV. A shell may have gaps between its marks, so its centre is a mean and needn't be a level. Weight in a distant band can pull a mark far out, and the centre too.", "The shares of the highest filled and the lowest empty state are means over any states that are degenerate with them. Those within 0.3 eV can differ, since a flatter band nearby can outweigh that state.", "The rest of the states lies in shells that aren't named, such as most elements' outer s, or in no orbital, as between the atoms. Most metals' empty p shells aren't projected on, so their neighbours' counts and shares take in part of that weight.", "The d shell of Sc is wide enough to take in part of the neighbours' states, so its weight in the filled states can be too high.", "These states are calculated without spin–orbit coupling, which would split Rb 4p and Se 4p.", "The remaining notes are on the crystal's structure and ground state.", "The gap in r²SCAN+rVV10 is typically 20 to 30% too narrow, by our tests."], "values": {"filled_shells": {"Rb 4p": {"electrons_per_atom": 6.0, "centre_eV": -10.89, "lower_mark_eV": -11.0, "upper_mark_eV": -10.8}, "Sc 3d": {"electrons_per_atom": 1.5, "centre_eV": null, "lower_mark_eV": null, "upper_mark_eV": -0.9}, "Si 3p": {"electrons_per_atom": 2.3, "centre_eV": null, "lower_mark_eV": null, "upper_mark_eV": -2.9}, "Se 4p": {"electrons_per_atom": 4.7, "centre_eV": -2.33, "lower_mark_eV": -4.9, "upper_mark_eV": -0.8}}, "shares_within_0.3_eV_of_the_valence_band_top_percent": {"Se 4p": 95, "Sc 3d": 2, "the rest": 2}, "shares_within_0.3_eV_of_the_conduction_band_bottom_percent": {"Sc 3d": 74, "Se 4p": 9, "Si 3p": 2, "the rest": 14}, "shares_of_the_highest_filled_state_percent": {"Se 4p": 95, "Sc 3d": 3, "the rest": 1}, "shares_of_the_lowest_empty_state_percent": {"Sc 3d": 71, "Se 4p": 12, "Si 3p": 3, "the rest": 14}}, "structure": {"cell": {"a": 6.389, "b": 6.889, "c": 9.141, "beta": 109.14}, "sites": [["Rb", "2e", 0.2392, 0.25, 0.054], ["Sc", "2e", 0.224, 0.25, 0.5493], ["Si", "2e", 0.7763, 0.25, 0.6615], ["Se", "2e", 0.5424, 0.25, 0.4187], ["Se", "2e", 0.5792, 0.25, 0.8238], ["Se", "4f", 0.0177, 0.504, 0.698]], "relaxed_in": "r²SCAN+rVV10", "starting_structure": "a calculated one from the Alexandria database"}, "ground_state": {"method": "r²SCAN+rVV10", "program": "our DFT code", "energy_above_hull_meV_per_atom": 30, "magnetic_order": "none"}, "notes_on_the_results": {"notes": ["Part of Sc 3d lies far down, among the s bands, which pull its lower mark down to −8.3 eV, and can pull its centre too, which comes out at −2.27 eV, so neither is given as a value.", "Part of Si 3p lies far down, among the s bands, which pull its lower mark down to −12.8 eV, and can pull its centre too, which comes out at −6.36 eV, so neither is given as a value.", "The highest energy at which Rb 4p holds most of the states is −10.77 eV, and the next band begins 3.55 eV above that."]}, "run_times": {"this_property": ["Our DFT code, r²SCAN+rVV10 single point with density of states (14 atoms, 48 k-points, 504-point k-mesh for the density of states): 25 s on 16 vCPUs (AMD EPYC)."]}}